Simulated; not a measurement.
{"material": "ZrO2 with Al on 12.5% of the cation sites and Nb on 12.5% of the cation sites, stress-free", "series": ["Fluorite oxides with 4 Al on cation sites and 4 Nb on cation sites, in a cell of 32 formula units, stress-free: the host changes", "ZrO2 with n Al on cation sites and n Nb on cation sites, in a cell of 32 formula units, stress-free: the number n changes", "ZrO2 with 4 X on cation sites and 4 Nb on cation sites, in a cell of 32 formula units, stress-free: the element X changes"], "method": "Plane-wave PAW DFT in our DFT code, with static nuclei, in a neutral periodic cell of 32 formula units, Zr24Al4Nb4O64. Structures were searched with the learned potential PET-MAD, which also proposed the steps, and relaxed on r²SCAN+rVV10's forces at the k-point (¼, ¼, ¼). Values in r²SCAN, PBEsol and LDA are each relaxed again in that functional, on its own lattice, and HSE06's are single points on the r²SCAN+rVV10 structures. Energies, gaps and charges are taken on four k-points that include Γ, after a search for lower electronic states, which also tries spin in the main method, and in the others if the gap is narrow. A gap is between the last filled and the first empty level there, a defect's included. The smooth cutoff is centred at 570 eV, or 510 eV in HSE06. The cell's edges are free and its angles held, but for the monoclinic phase's own. The polar phase's long axis is a, its polar and spacer layers alternate along b, and its polar axis is c. Space groups are those of the pure oxides. Each phase was tested for a plateau by relaxing its atoms further, towards 0.001 eV/Å, and then its cell if they moved, and any fall of over 0.5 meV per formula unit was kept. The cations are in one fixed quasi-random arrangement. Coordinations are Hoppe's effective ones, with their weighted bond lengths. The search for the tetragonal phase leans against forms in which Hf and Zr lose their eighth bond, and of two searches for a sevenfold phase, one that keeps it whole is preferred to one that half collapses. Two cells' levels are lined up by the mean electrostatic potential at their O atoms. There is no vibrational, surface or interface energy.", "known_errors": ["The checks against measurements give mean differences, for r²SCAN+rVV10 unless another method is named. Our marks were set beforehand. A value's is in brackets, and changes between compositions or stresses have to be within 50% of their size, with 80% going the right way.", "The polar phase's lattice constants, against measured ones of HfO2 with Ce, Y or Zr and of ZrO2: 0.6% off on 16 values (mark 1%). This met our marks.", "The HSE06 gap, against a film of Hf0.5Zr0.5O2: 6% too high on 1 value (mark 10%). This met our marks.", "The tetragonal phase's energy over the monoclinic's at 0 K, against the heats of that change in hot HfO2 and ZrO2: 28% too high on 2 values (mark 30%); the change is 98% off. This missed our marks.", "Whether the dopants with which one lab found a high remanent polarisation (Y, La, Sr, Ba, Nd, Sm and Er) favour polar over monoclinic HfO2, at 6.25%, more than those with a low one (Al, Ga, In, Mg, Co and Ni): 42 of 42 pairs go the right way. This met our marks. The order within either group wasn't tested.", "Which way HfO2's phases move with more Y, Sr, Ba, Mg or Ce, against experiment: 5 of 6 go the right way. This met our marks. The wrong one is Mg's.", "Other dopants weren't checked, nor the effects of vacancies or strain.", "VASP's r²SCAN+rVV10 differs by 6% on 23 energies (of 36 meV per formula unit on average).", "In undoped crystals, on 33 energies (of 47 meV per formula unit on average), the differences from the RPA are 6% for r²SCAN+rVV10, 33% for r²SCAN, 13% for PBEsol, 35% for LDA and 50% for HSE06.", "A doped cell's stress-free phases are searched twice, the second time harder. So a lower form may remain.", "Another quasi-random arrangement of the dopants changed 84 energies between phases by 24% on average, and 28 meV per formula unit at most."], "energy_over_the_polar_phase_meV_per_formula_unit": {"monoclinic (P2₁/c)": {"r²SCAN+rVV10": -40.3, "r²SCAN": -48.7, "PBEsol": -56.0, "LDA": -50.6, "HSE06": -58.6, "methods_agree_on_the_sign": "yes"}, "antipolar orthorhombic (Pbca)": {"r²SCAN+rVV10": 28.5, "r²SCAN": 41.6, "PBEsol": 24.7, "LDA": 15.3, "HSE06": 47.9, "methods_agree_on_the_sign": "yes"}}, "lowest_of_these": {"r²SCAN+rVV10": "monoclinic", "r²SCAN": "monoclinic", "PBEsol": "monoclinic", "LDA": "monoclinic", "HSE06": "monoclinic"}, "r²SCAN+rVV10_over_the_polar_phase_in_two_other_quasi_random_arrangements_searched_once_meV_per_formula_unit": [{"monoclinic": -26.4, "antipolar": 33.7, "tetragonal": -27.2}, "no polar phase was found"], "changes": {"from": "ZrO2, stress-free", "the monoclinic (P2₁/c) phase's energy over the polar phase's, in meV per formula unit": {"r²SCAN+rVV10": -6.1, "r²SCAN": 1.7, "PBEsol": -3.3, "LDA": -11.1, "HSE06": 4.1, "methods_agree_on_the_sign": "no"}, "the antipolar orthorhombic (Pbca) phase's energy over the polar phase's, in meV per formula unit": {"r²SCAN+rVV10": 42.3, "r²SCAN": 51.6, "PBEsol": 35.9, "LDA": 28.5, "HSE06": 55.3, "methods_agree_on_the_sign": "yes"}, "the polar phase's gap, in eV": {"r²SCAN+rVV10": -0.88, "r²SCAN": -0.82, "PBEsol": -0.77, "LDA": -0.9, "HSE06": -0.9, "methods_agree_on_the_sign": "yes"}, "the polar phase's last filled and first empty levels, in eV": {"HSE06": [0.21, -0.69]}}, "phases": {"polar orthorhombic (Pca2₁)": {"search": "PET-MAD relaxed 51 starts, of which 50 kept this phase, and r²SCAN+rVV10 refined 3.", "r²SCAN+rVV10": {"a_b_c_A": [5.309, 4.976, 5.041], "volume_per_cation_site_A3": 33.29, "by_element": {"Al": {"coordination": 5.4, "bond_A": 1.927, "bader_charge_e": 2.6}, "Zr": {"coordination": 6.3, "bond_A": 2.123, "bader_charge_e": 2.69}, "Nb": {"coordination": 5.8, "bond_A": 2.007, "bader_charge_e": 2.87}, "O": {"coordination": 3.0, "bond_A": 2.077, "bader_charge_e": -1.35}}, "mean_anion_shifts_from_fluorite_A": {"tetragonal_along_a": 0.417, "polar_along_c": 0.206, "antipolar_along_c": 0.269}, "rms_shift_from_the_pure_phase_A": 0.21}, "r²SCAN": {"a_b_c_A": [5.344, 4.986, 5.056]}, "PBEsol": {"a_b_c_A": [5.288, 4.97, 5.03]}, "LDA": {"a_b_c_A": [5.211, 4.935, 4.98]}, "gap_eV": {"r²SCAN+rVV10": 3.52, "r²SCAN": 3.58, "PBEsol": 3.1, "LDA": 3.0, "HSE06": 4.62}}, "monoclinic (P2₁/c)": {"search": "PET-MAD relaxed 51 starts, of which 51 kept this phase, and r²SCAN+rVV10 refined 2.", "r²SCAN+rVV10": {"a_b_c_A": [5.314, 5.069, 5.092], "angles_deg": [90.0, 90.0, 98.2], "volume_per_cation_site_A3": 33.94, "by_element": {"Al": {"coordination": 5.2, "bond_A": 1.921, "bader_charge_e": 2.6}, "Zr": {"coordination": 6.5, "bond_A": 2.127, "bader_charge_e": 2.68}, "Nb": {"coordination": 6.1, "bond_A": 2.021, "bader_charge_e": 2.87}, "O": {"coordination": 3.2, "bond_A": 2.088, "bader_charge_e": -1.35}}}, "r²SCAN": {"a_b_c_A": [5.337, 5.086, 5.101], "angles_deg": [90.0, 90.0, 98.3]}, "PBEsol": {"a_b_c_A": [5.29, 5.059, 5.098], "angles_deg": [90.0, 90.0, 98.6]}, "LDA": {"a_b_c_A": [5.233, 5.018, 5.069], "angles_deg": [90.0, 90.0, 98.6]}, "gap_eV": {"r²SCAN+rVV10": 3.35, "r²SCAN": 3.44, "PBEsol": 2.9, "LDA": 2.86, "HSE06": 4.42}, "last_filled_and_first_empty_levels'_shifts_from_the_polar_phase_eV": {"HSE06": [0.02, -0.17]}}, "antipolar orthorhombic (Pbca)": {"search": "PET-MAD relaxed 51 starts, of which 51 kept this phase, and r²SCAN+rVV10 refined 7.", "r²SCAN+rVV10": {"a_b_c_A": [5.19, 4.964, 5.036], "volume_per_cation_site_A3": 32.43, "by_element": {"Al": {"coordination": 5.1, "bond_A": 1.941, "bader_charge_e": 2.6}, "Zr": {"coordination": 6.8, "bond_A": 2.14, "bader_charge_e": 2.69}, "Nb": {"coordination": 6.5, "bond_A": 2.043, "bader_charge_e": 2.87}, "O": {"coordination": 3.2, "bond_A": 2.097, "bader_charge_e": -1.35}}}, "r²SCAN": {"a_b_c_A": [5.199, 4.977, 5.051]}, "PBEsol": {"a_b_c_A": [5.185, 4.952, 5.024]}, "LDA": {"a_b_c_A": [5.146, 4.916, 4.981]}, "gap_eV": {"r²SCAN+rVV10": 3.28, "r²SCAN": 3.27, "PBEsol": 2.87, "LDA": 2.9, "HSE06": 4.37}, "last_filled_and_first_empty_levels'_shifts_from_the_polar_phase_eV": {"HSE06": [-0.01, -0.26]}}, "tetragonal (P4₂/nmc)": {"search": "PET-MAD relaxed 27 starts, of which 0 kept this phase, and r²SCAN+rVV10 refined 2.", "not_found": "In r²SCAN+rVV10 it relaxed to a structure nearer to the polar phase. It ended 0.35 Å rms from the pure polar phase, with 5 atoms over 0.7 Å from its sites, and 48% of the way to the tetragonal phase. That end lies at -35.9 meV per formula unit from the polar phase."}, "non-polar orthorhombic (Pbcn)": {"search": "PET-MAD relaxed 51 starts, of which 49 kept this phase, and r²SCAN+rVV10 refined 2.", "not_found": "In r²SCAN+rVV10 it relaxed to a structure nearer to the tetragonal phase. It ended 0.29 Å rms from the pure tetragonal phase, with 0 atoms over 0.7 Å from its sites, and 23% of the way to the polar phase. That end lies at -4.8 meV per formula unit from the polar phase."}}, "r²SCAN+rVV10_structure_of_the_polar_phase": {"cell_A": [[10.618, 0.0, 0.0], [0.0, 9.953, 0.0], [0.0, 0.0, 10.082]], "fractional_positions": {"Al": "0.0347 0.0017 0.0060; 0.4692 0.2575 0.2777; 0.5281 0.4942 0.5152; 0.8083 0.7750 0.9962", "Zr": "0.0124 0.0104 0.4938; 0.9884 0.2365 0.2424; 0.9853 0.2374 0.7511; 0.0173 0.5060 0.0037; 0.0068 0.5059 0.4955; 0.9850 0.7501 0.2399; 0.9797 0.7496 0.7472; 0.2439 0.0122 0.2480; 0.2308 0.0080 0.7516; 0.2723 0.2413 0.0034; 0.2666 0.2521 0.5026; 0.2285 0.5058 0.7477; 0.2664 0.7451 0.9920; 0.2570 0.7457 0.5002; 0.5135 0.0027 0.0101; 0.5127 0.0159 0.4889; 0.4866 0.2392 0.7480; 0.5132 0.5046 0.0027; 0.4833 0.7374 0.2533; 0.7356 0.0037 0.2434; 0.7304 0.9944 0.7597; 0.7659 0.2396 0.9936; 0.7610 0.2377 0.4953; 0.7593 0.7392 0.4911", "Nb": "0.2332 0.5111 0.2509; 0.4820 0.7339 0.7404; 0.7109 0.4930 0.2562; 0.7316 0.5129 0.7521", "O": "0.1496 0.1452 0.1273; 0.1128 0.1474 0.3742; 0.1380 0.1439 0.6258; 0.0989 0.1304 0.8802; 0.0691 0.4131 0.1813; 0.1819 0.4154 0.4196; 0.0667 0.4036 0.6680; 0.1831 0.4037 0.9252; 0.1498 0.6396 0.1280; 0.0987 0.6416 0.3715; 0.1341 0.6410 0.6229; 0.1022 0.6411 0.8741; 0.0736 0.9110 0.1642; 0.1779 0.9081 0.4159; 0.0716 0.9043 0.6629; 0.1783 0.9068 0.9248; 0.4058 0.1304 0.1347; 0.3642 0.1253 0.3746; 0.3861 0.1022 0.6257; 0.3575 0.1044 0.8797; 0.3167 0.3566 0.1888; 0.4344 0.3602 0.4347; 0.3176 0.3406 0.6820; 0.4350 0.3418 0.9263; 0.3873 0.6061 0.1219; 0.3362 0.6238 0.3587; 0.4026 0.6067 0.6081; 0.3544 0.6071 0.8661; 0.3294 0.8568 0.1558; 0.4208 0.8525 0.4187; 0.3156 0.8313 0.6825; 0.4352 0.8374 0.9104; 0.6579 0.1235 0.1094; 0.6051 0.1554 0.3628; 0.6362 0.1332 0.6220; 0.6022 0.1315 0.8734; 0.5644 0.3852 0.1860; 0.6774 0.4114 0.4297; 0.5701 0.4062 0.6725; 0.6828 0.4105 0.9156; 0.6397 0.6241 0.1361; 0.5899 0.6272 0.3870; 0.6428 0.6357 0.6278; 0.5867 0.6268 0.8582; 0.5686 0.9008 0.1798; 0.6737 0.9066 0.4215; 0.5614 0.8878 0.6696; 0.6861 0.8871 0.9267; 0.9099 0.1139 0.0995; 0.8619 0.1088 0.3626; 0.8894 0.1177 0.6127; 0.8432 0.1271 0.8523; 0.8170 0.3597 0.1747; 0.9267 0.3411 0.4218; 0.8112 0.3595 0.6743; 0.9290 0.3539 0.9194; 0.9010 0.6373 0.0931; 0.8444 0.6046 0.3534; 0.8835 0.6086 0.6182; 0.8307 0.6398 0.8603; 0.8193 0.8481 0.1626; 0.9238 0.8445 0.4156; 0.8199 0.8490 0.6591; 0.9366 0.8711 0.9174"}}, "run_times": ["one phase's search with PET-MAD, and its r²SCAN+rVV10 relaxations in our DFT code, 20 runs (96 atoms): 151 to 844 s each on 8 vCPUs (AMD EPYC).", "tighter r²SCAN+rVV10 relaxations of the phases in our DFT code, 10 runs (96 atoms): 38 to 182 s each on 8 vCPUs (AMD EPYC, Intel Xeon).", "r²SCAN+rVV10 single points in our DFT code, with a search for lower electronic states and Bader charges (96 atoms): 836 s on 16 vCPUs (AMD EPYC).", "the phases, bands and saddle relaxed again in r²SCAN, in our DFT code, with steps from PET-MAD (96 atoms): 2,039 s on 8 vCPUs (AMD EPYC).", "tighter r²SCAN relaxations of the phases in our DFT code (96 atoms): 356 s on 8 vCPUs (Intel Xeon).", "r²SCAN single points in our DFT code, with a search for lower electronic states (96 atoms): 265 s on 16 vCPUs (AMD EPYC).", "the phases, bands and saddle relaxed again in PBEsol, in our DFT code, with steps from PET-MAD (96 atoms): 749 s on 8 vCPUs (AMD EPYC).", "tighter PBEsol relaxations of the phases in our DFT code (96 atoms): 128 s on 8 vCPUs (AMD EPYC).", "PBEsol single points in our DFT code, with a search for lower electronic states (96 atoms): 67 s on 16 vCPUs (AMD EPYC).", "the phases, bands and saddle relaxed again in LDA, in our DFT code, with steps from PET-MAD (96 atoms): 1,031 s on 8 vCPUs (AMD EPYC).", "tighter LDA relaxations of the phases in our DFT code (96 atoms): 86 s on 8 vCPUs (AMD EPYC).", "LDA single points in our DFT code, with a search for lower electronic states (96 atoms): 47 s on 16 vCPUs (AMD EPYC).", "HSE06 single points in our DFT code, with a search for lower electronic states (96 atoms): 58 s on one H200.", "r²SCAN+rVV10 single points in our DFT code, with a search for lower electronic states, 2 runs (96 atoms): 88 to 120 s each on 16 vCPUs (AMD EPYC).", "HSE06 single points in our DFT code, with a search for lower electronic states, 2 runs (96 atoms): 12 to 19 s each on one H100."]}